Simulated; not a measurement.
{"formula": "NbS2", "space_group": "P-6m2", "property": "band gap", "method": {"name": "HSE06, without phonons or spin–orbit coupling", "program": "dft", "known_error": "In our one test on a magnet of a 4d or 5d metal HSE06's gap was about 2 eV wider than the measured one, and in 44 magnetic insulators of 3d metals it missed by 0.7 eV on average."}, "notes": ["Whether the gap is direct is judged in the zone of the magnetic cell, which is 4 times as large as the crystal's primitive cell and folds its bands.", "An atomic sphere holds only a third to three quarters of a 4d or 5d ion's spin.", "The remaining notes are on the crystal's structure and ground state.", "r²SCAN+rVV10 can choose the wrong magnetic order, or give one to a crystal that really has none."], "caution": "Some of these results are doubtful; see the notes after them.", "values": {"band_gap_eV": 0.46, "gap_type": "indirect", "least_direct_gap_eV": 0.74, "sizes_of_the_largest_moments_within_atomic_spheres_μB": {"Nb": 0.5}}, "measured": ["Measured on NbS2 (phase not stated): band gap 0 eV (a metal, no gap).", "Measured on NbS2 (P63/mmc): band gap 0 eV (a metal, no gap)."], "structure": {"cell": {"a": 3.339, "c": 6.683}, "sites": [["Nb", "1a", 0, 0, 0], ["S", "2h", "1/3", "2/3", 0.2334]], "relaxed_in": "r²SCAN+rVV10", "starting_structure": "a calculated one from the Alexandria database"}, "ground_state": {"method": "r²SCAN+rVV10", "program": "dft", "energy_above_hull_meV_per_atom": 28, "band_gap_eV": 0.05, "magnetic_order": "antiferromagnetic", "kind_of_order_is_decided_in_this_method": false}, "notes_on_the_results": {"notes": ["HSE06 can hold up moments and open a false gap in a compound of a 4d or 5d metal that is really a metal, as many ruthenates and molybdates are.", "The remaining notes are on the crystal's structure and ground state.", "The crystal lies 28 meV per atom above another structure of this formula, one from the Materials Project in space group P6_3/mmc.", "The magnetic order is undecided, since the lowest states are too close to rank with confidence.", "In its magnetic order, a distortion shifts atoms by up to 0.01 Å, which is averaged out in the structure that is given.", "Calculated moments can open a gap as narrow as this crystal's in one that is really a metal, as r²SCAN's do in TaSe₂, though a real gap may also be wider."]}, "run_times": {"this_property": ["HSE06 single point with band energies, 2 runs (12 atoms, 30 k-points, spin-polarised): 52 s (bands at 8 k-points) and 54 s (bands at 11 k-points) on 16 vCPUs (AMD EPYC).", "PBEsol+U single point (12 atoms, 18 k-points, spin-polarised): 8 s on 4 vCPUs (AMD EPYC).", "HSE06 single point (12 atoms, 30 k-points, spin-polarised): 18 s on 16 vCPUs (AMD EPYC).", "Together these used 34 vCPU-minutes."]}}